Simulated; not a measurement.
{"material": "amorphous SiO₂/largely crystalline HfO₂ with an oxide layer of 75% Ga and 25% Nb", "family": "dipole layers between amorphous silica and largely crystalline hafnia", "design": {"dopant": "Nb", "codopant": "Ga", "share": 75}, "added_cations_1e14_per_cm2": {"Ga": 5.44, "Nb": 1.81}, "method": "Learned potentials made this structure. NEP89 quenched the two films, and PET-MAD relaxed them, and then, with every mass set to 25 u, melted the middle of the stack at 5000 K, held it at 3200 K for 4.5 ps, cooled it to 1400 K in 9 ps and then to 100 K, and relaxed it. r²SCAN at 500 eV (PAW, Γ point, dipole correction) then relaxed it for up to 12 steps, towards 0.12 eV/Å. Atoms tagged 0 stayed where the potentials put them, and those tagged 2 moved as one body. The undoped stacks' and crystalline oxides' values were calculated beforehand in the DFT code, with the same PAW files. A threshold shift is the vacuum step of a blank, which is the same stack with a layer of HfO₂, less this stack's.", "check_against_measurements": "This method missed its check: for six elements, differences between mean shifts were 0.32 V off, where 0.25 was allowed and predicting no change gives 0.44. That supports a large change's direction, and not its size. The other quantities are unchecked. No measured shift was compared for Ga. No measured shift was compared for Nb.", "limits": "There is no silicon channel, gate metal or fixed charge, and the layer was put at the interface by hand. The potentials have no explicit long-range electrostatics. PET-MAD's energies favour large dipoles more than r²SCAN's do, so it probably exaggerates differences between layers. The slab's free faces can set its gap. The melt's height is fixed by an assumed volume for each oxide, which the added thickness mostly repeats.", "note": "This is one small glass. Its step scatters from glass to glass by 0.6 to 1.2 V, depending on the layer, so only the mean of many is a prediction. A state's shares are as the DFT code divides it among the atoms, and another division would give other shares.", "zero_of_the_shifts": "The blank only adds HfO₂ to HfO₂, which should shift nothing, yet its vacuum step lies 0.26 ± 0.05 V from that of the stack with no layer, for an unknown cause. So the zero of these shifts is unsure by about that much, and those from the blank were mostly more negative than the measured ones.", "threshold_shift_of_all_cells_V": {"mean": 0.107, "standard_error": 0.062, "cells": 126, "mean_from_the_stack_with_no_layer": 0.369}, "r2SCAN": {"vacuum_step_hafnia_less_silica_eV": -0.884, "slab_gap_eV": 3.465, "highest_filled_state_shares": {"O": 0.95, "Si": 0.0, "Hf": 0.05, "Ga": 0.0, "Nb": 0.0}, "lowest_empty_state_shares": {"O": 0.33, "Si": 0.0, "Hf": 0.04, "Ga": 0.04, "Nb": 0.59}, "threshold_shift_V": -0.957, "largest_force_left_eV_per_angstrom": 0.572, "dopants": {"Ga": {"effective_coordination_number": 3.98, "oxygen_bond_angstrom": 1.855, "share_of_its_oxygens_on_Si": 0.21, "share_of_its_oxygens_on_Hf": 0.58}, "Nb": {"effective_coordination_number": 4.39, "oxygen_bond_angstrom": 1.908, "share_of_its_oxygens_on_Si": 0.11, "share_of_its_oxygens_on_Hf": 0.44}}, "Si_O_Si_bridges": 45, "oxygens_on_one_Si": 6, "O_O_bonds": 0}, "structure_from_the_learned_potentials": {"cell_angstrom": [10.5, 10.5, 29.0], "elements": "O Si O Si O O Si Si O Si O Si O O O O Si O O O O Si Si O O O Si O O O O O Si O O O O Si O O O O Si O O Si Si Si O O O Si O O Si O O O O O O Si Si O O O O O Si Si Si Si O Hf O O Hf O O O Hf Hf O O O Hf O Hf O Hf O O Hf O O O O Hf O O O O O Hf Hf O O Hf Hf O O Hf Hf O Hf O O Hf O O O O O O O O Hf O Hf O Hf O O O O O O Hf O O O Hf Hf Hf O Ga Ga O O O Ga Ga O O O O O Nb O O O Ga O Ga Nb O", "tags": "0011100001111100010101111001100101010111011010111111001101100000000000111122222221121211112122221211111121212222222221211112222111221212111121111111111111111111111111", "positions_angstrom": [[10.264, 2.8, 5.472], [2.263, 7.018, 7.016], [4.753, 5.457, 12.668], [8.744, 0.188, 11.347], [3.93, 8.589, 10.35], [3.798, 2.827, 8.261], [10.419, 5.594, 7.512], [8.931, 3.667, 5.98], [3.517, 6.931, 6.013], [5.553, 6.732, 13.18], [5.678, 1.942, 9.804], [4.185, 2.611, 9.82], [7.894, 4.229, 11.711], [3.454, 10.258, 12.45], [2.628, 7.058, 8.597], [5.298, 7.05, 7.837], [6.586, 6.3, 8.429], [8.49, 9.456, 12.379], [7.691, 7.498, 8.494], [8.882, 6.432, 10.612], [1.378, 5.684, 6.833], [0.6, 2.367, 13.714], [4.495, 9.299, 11.682], [9.286, 2.717, 10.084], [10.349, 0.243, 10.912], [4.754, 1.205, 6.32], [3.985, 2.627, 6.657], [7.827, 0.316, 9.983], [1.537, 1.524, 12.709], [5.816, 10.239, 8.29], [1.142, 0.468, 6.102], [6.044, 8.286, 17.704], [9.658, 3.0, 8.542], [4.957, 8.176, 12.782], [2.437, 2.69, 6.108], [1.485, 3.411, 14.667], [10.167, 6.987, 8.288], [7.559, 5.729, 11.218], [4.043, 4.027, 10.588], [5.715, 10.148, 11.084], [7.506, 3.908, 5.194], [1.375, 8.458, 10.585], [6.236, 0.404, 9.739], [3.308, 9.922, 7.412], [10.12, 3.304, 12.778], [5.055, 7.336, 6.25], [0.391, 9.564, 9.934], [9.046, 7.412, 9.342], [6.471, 5.752, 9.98], [8.393, 1.559, 12.172], [9.444, 8.872, 9.76], [3.489, 5.042, 11.718], [1.452, 8.335, 6.508], [1.031, 9.946, 8.508], [2.674, 7.618, 10.098], [3.193, 1.588, 10.606], [5.306, 8.948, 6.026], [2.89, 6.344, 11.013], [7.043, 6.607, 12.519], [5.923, 6.235, 5.384], [10.247, 4.506, 8.694], [1.723, 9.815, 7.087], [6.281, 4.722, 5.956], [6.855, 5.044, 7.445], [4.933, 3.802, 6.028], [8.547, 2.899, 7.363], [9.44, 5.187, 6.29], [0.447, 2.175, 7.957], [0.943, 2.064, 6.387], [4.836, 10.209, 6.984], [3.065, 1.33, 12.225], [8.942, 2.994, 11.665], [3.857, 2.59, 19.477], [0.528, 9.119, 18.445], [0.608, 6.402, 23.742], [0.603, 8.844, 23.804], [9.358, 2.456, 23.381], [2.354, 6.451, 21.784], [4.104, 6.401, 23.741], [2.355, 1.203, 21.8], [2.354, 7.697, 23.373], [1.352, 0.884, 16.239], [7.596, 5.204, 20.17], [9.354, 9.176, 21.991], [7.514, 4.807, 16.116], [5.857, 2.456, 23.381], [4.093, 0.145, 20.125], [5.764, 1.667, 19.691], [2.0, 7.632, 17.93], [2.336, 6.488, 19.61], [5.852, 6.455, 21.783], [7.615, 2.553, 19.918], [0.607, 5.038, 22.266], [2.355, 3.921, 21.984], [7.606, 8.844, 23.806], [0.605, 3.6, 23.8], [0.48, 7.747, 19.895], [9.355, 7.699, 23.374], [7.679, 0.067, 20.156], [4.203, 5.347, 20.098], [3.915, 8.884, 16.358], [7.542, 7.943, 19.926], [2.365, 10.316, 18.22], [9.209, 6.652, 19.65], [4.105, 10.29, 22.282], [0.577, 10.492, 20.09], [9.358, 6.451, 21.787], [0.618, 3.873, 18.556], [7.606, 10.292, 22.284], [5.857, 3.926, 21.986], [7.606, 1.158, 23.759], [2.356, 2.453, 23.382], [0.605, 10.29, 22.282], [9.359, 3.922, 21.982], [7.608, 5.038, 22.263], [0.608, 1.156, 23.758], [4.103, 8.842, 23.802], [9.344, 1.414, 19.7], [4.106, 1.156, 23.757], [9.66, 5.275, 18.14], [10.314, 5.526, 15.691], [8.483, 7.556, 15.109], [2.389, 4.868, 18.287], [5.856, 9.18, 21.994], [7.609, 3.6, 23.796], [5.856, 1.207, 21.8], [5.854, 7.698, 23.373], [9.284, 7.939, 17.862], [7.641, 9.39, 18.531], [9.371, 10.476, 18.174], [4.105, 5.037, 22.265], [2.354, 9.176, 21.991], [5.024, 5.734, 17.704], [9.356, 1.202, 21.801], [4.165, 7.851, 19.583], [7.603, 6.403, 23.737], [6.634, 9.55, 14.944], [2.261, 1.325, 19.659], [0.639, 5.266, 20.143], [5.888, 3.285, 18.274], [4.104, 3.599, 23.798], [7.747, 4.04, 18.432], [4.251, 9.435, 18.399], [5.891, 6.645, 19.421], [0.6, 2.569, 20.089], [5.597, 8.392, 15.824], [3.433, 2.846, 14.703], [7.512, 6.186, 18.088], [5.917, 0.207, 18.283], [2.248, 6.796, 14.883], [4.159, 4.192, 18.478], [5.643, 5.138, 16.044], [4.353, 3.928, 15.79], [0.041, 6.345, 13.057], [0.935, 9.378, 16.294], [5.61, 6.711, 14.858], [3.011, 1.208, 15.438], [8.808, 6.29, 16.421], [2.327, 4.65, 12.739], [10.498, 1.37, 14.837], [1.543, 2.194, 17.781], [2.262, 8.077, 16.126], [3.996, 2.366, 13.038], [7.966, 8.901, 13.956], [1.136, 5.509, 14.064], [9.34, 2.8, 18.127]]}, "structure_after_r2SCAN": {"cell_angstrom": [10.5, 10.5, 29.0], "elements": "O Si O Si O O Si Si O Si O Si O O O O Si O O O O Si Si O O O Si O O O O O Si O O O O Si O O O O Si O O Si Si Si O O O Si O O Si O O O O O O Si Si O O O O O Si Si Si Si O Hf O O Hf O O O Hf Hf O O O Hf O Hf O Hf O O Hf O O O O Hf O O O O O Hf Hf O O Hf Hf O O Hf Hf O Hf O O Hf O O O O O O O O Hf O Hf O Hf O O O O O O Hf O O O Hf Hf Hf O Ga Ga O O O Ga Ga O O O O O Nb O O O Ga O Ga Nb O", "tags": "0011100001111100010101111001100101010111011010111111001101100000000000111122222221121211112122221211111121212222222221211112222111221212111121111111111111111111111111", "positions_angstrom": [[10.264, 2.8, 5.472], [2.263, 7.018, 7.016], [4.666, 5.499, 12.561], [8.738, 0.144, 11.341], [4.066, 8.352, 10.392], [3.798, 2.827, 8.261], [10.419, 5.594, 7.512], [8.931, 3.667, 5.98], [3.517, 6.931, 6.013], [5.575, 6.693, 13.058], [5.786, 1.964, 9.75], [4.272, 2.58, 9.773], [7.85, 4.151, 11.681], [3.42, 10.136, 12.32], [2.628, 7.058, 8.597], [5.298, 7.05, 7.837], [6.586, 6.3, 8.429], [8.44, 9.452, 12.41], [7.691, 7.498, 8.494], [8.879, 6.312, 10.534], [1.378, 5.684, 6.833], [0.615, 2.211, 13.501], [4.559, 9.236, 11.642], [9.256, 2.667, 10.049], [10.34, 0.216, 10.92], [4.754, 1.205, 6.32], [3.985, 2.627, 6.657], [7.858, 0.235, 9.953], [1.592, 1.48, 12.458], [5.816, 10.239, 8.29], [1.142, 0.468, 6.102], [5.8, 8.023, 17.448], [9.658, 3.0, 8.542], [5.099, 8.221, 12.819], [2.437, 2.69, 6.108], [1.486, 3.169, 14.53], [10.167, 6.987, 8.288], [7.553, 5.637, 11.144], [4.122, 3.992, 10.528], [5.708, 10.164, 11.038], [7.506, 3.908, 5.194], [1.484, 8.52, 10.592], [6.275, 0.405, 9.709], [3.308, 9.922, 7.412], [10.149, 3.24, 12.651], [5.055, 7.336, 6.25], [0.421, 9.548, 9.947], [9.046, 7.376, 9.343], [6.447, 5.696, 9.938], [8.346, 1.521, 12.134], [9.496, 8.79, 9.856], [3.451, 4.959, 11.62], [1.452, 8.335, 6.508], [1.031, 9.946, 8.508], [2.691, 7.558, 10.11], [3.311, 1.479, 10.472], [5.306, 8.948, 6.026], [2.713, 6.226, 10.974], [7.029, 6.526, 12.395], [5.923, 6.235, 5.384], [10.247, 4.506, 8.694], [1.723, 9.815, 7.087], [6.281, 4.722, 5.956], [6.855, 5.044, 7.445], [4.933, 3.802, 6.028], [8.547, 2.899, 7.363], [9.44, 5.187, 6.29], [0.447, 2.175, 7.957], [0.943, 2.064, 6.387], [4.836, 10.209, 6.984], [3.128, 1.224, 12.075], [8.909, 2.939, 11.615], [3.752, 2.366, 18.93], [0.404, 8.898, 17.974], [0.484, 6.186, 23.248], [0.478, 8.628, 23.309], [9.233, 2.24, 22.886], [2.229, 6.236, 21.289], [3.979, 6.185, 23.246], [2.23, 0.988, 21.305], [2.229, 7.482, 22.878], [1.334, 0.64, 15.88], [7.469, 5.023, 19.672], [9.23, 8.96, 21.496], [7.446, 4.53, 15.628], [5.732, 2.24, 22.887], [3.943, -0.062, 19.655], [5.655, 1.431, 19.176], [2.11, 7.562, 17.545], [2.288, 6.243, 19.15], [5.727, 6.24, 21.288], [7.502, 2.341, 19.452], [0.482, 4.823, 21.771], [2.23, 3.706, 21.49], [7.481, 8.628, 23.311], [0.481, 3.385, 23.306], [0.367, 7.517, 19.381], [9.23, 7.484, 22.879], [7.542, -0.138, 19.608], [4.054, 5.096, 19.642], [3.868, 8.812, 15.883], [7.466, 7.753, 19.406], [2.207, 10.154, 17.738], [9.078, 6.476, 19.18], [3.98, 10.075, 21.787], [0.453, 10.274, 19.601], [9.233, 6.236, 21.292], [0.499, 3.681, 18.089], [7.482, 10.076, 21.789], [5.732, 3.711, 21.492], [7.482, 0.943, 23.264], [2.231, 2.238, 22.887], [0.48, 10.075, 21.788], [9.234, 3.706, 21.488], [7.484, 4.822, 21.768], [0.484, 0.941, 23.264], [3.979, 8.626, 23.307], [9.228, 1.184, 19.202], [3.982, 0.94, 23.263], [9.509, 5.059, 17.716], [10.26, 5.184, 15.334], [8.575, 7.29, 14.675], [2.257, 4.675, 17.774], [5.732, 8.964, 21.5], [7.484, 3.385, 23.302], [5.731, 0.992, 21.305], [5.73, 7.482, 22.878], [9.191, 7.698, 17.353], [7.496, 9.197, 17.953], [9.278, 10.258, 17.668], [3.98, 4.822, 21.77], [2.23, 8.961, 21.496], [4.883, 5.544, 17.345], [9.231, 0.987, 21.306], [4.034, 7.629, 19.298], [7.479, 6.188, 23.242], [7.006, 9.328, 15.366], [2.136, 1.148, 19.191], [0.555, 5.04, 19.664], [5.806, 3.046, 17.775], [3.98, 3.383, 23.303], [7.639, 3.801, 17.981], [4.037, 9.156, 18.033], [5.76, 6.44, 19.017], [0.474, 2.36, 19.619], [5.568, 8.273, 15.597], [3.397, 2.654, 14.508], [7.351, 5.982, 17.534], [5.723, -0.031, 17.794], [2.278, 6.527, 14.59], [4.013, 3.921, 17.847], [5.627, 4.961, 15.76], [4.262, 3.746, 15.638], [0.119, 6.198, 12.743], [0.849, 9.121, 15.818], [5.646, 6.603, 14.706], [3.01, 0.963, 15.121], [8.724, 6.012, 16.006], [2.342, 4.355, 12.581], [10.451, 1.119, 14.475], [1.449, 2.016, 17.338], [2.256, 7.917, 15.698], [4.105, 2.202, 12.896], [8.164, 8.908, 14.049], [1.089, 5.298, 13.815], [9.23, 2.578, 17.654]]}, "run_times": ["melt and quench of 2 cells with the learned potential PET-MAD, 64 runs (166 atoms): 2,062 to 4,913 s each on 4 vCPUs (AMD EPYC, Intel Xeon).", "r²SCAN relaxation, 128 runs (166 atoms): 105 to 1,262 s each on 16 vCPUs (AMD EPYC, Intel Xeon).", "HSE06 single point, 4 runs (166 atoms): 441 to 734 s each on 16 vCPUs (AMD EPYC)."]}